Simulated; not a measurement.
{"formula": "AgInTeS4", "space_group": "Imma", "property": "Seebeck coefficient against doping and temperature", "of": {"carriers": "electrons"}, "method": {"name": "Boltzmann equation at a constant relaxation time, on r²SCAN's bands with spin–orbit coupling", "program": "The DFT code and BoltzTraP2 26.3.1", "known_error": "In our tests on 18 doped crystals with gaps under 1 eV in r²SCAN, it missed 76 measured coefficients by 24 μV/K in the median, and nine in ten by under 100."}, "notes": ["BoltzTraP2 interpolated the bands from 380 k-points that symmetry leaves distinct, and misses further points near the edges by about 1 meV.", "Each mass is that of one parabolic band with as many electrons and the same conductivity or Seebeck coefficient. Those are of the electrons alone, and count the undoped crystal's own among them.", "The values without an axis are for grains of all orientations side by side.", "While one sign of carrier conducts, the coefficient depends on how the relaxation time changes with energy, and not on its length. The second set of values has scattering in proportion to the density of states, which in doped crystals missed measurements by more, nearly always falling short, and sometimes had the wrong sign.", "The highest power factor is sought among the dopings of 10¹⁷ to 10²¹ per cm³ that give the coefficient the carriers' own sign, and leave the Fermi level within 0.5 eV of the gap.", "Doping only moves the Fermi level in the static crystal's bands, which is crude at 10²¹ per cm³. Phonon drag and polarons are left out, and whether the crystal can be so doped or so heated isn't calculated.", "The remaining notes are on the crystal's structure and ground state.", "r²SCAN puts Cu's and Ag's filled d levels too high, so such a compound's gap is typically 0.6 to 1.1 eV too narrow, and can close."], "caution": "Some of these results are doubtful; see the notes after them.", "values": {"net_doping_per_cm3": [1e+18, 1e+19, 1e+20, 1e+21], "seebeck_coefficient_microvolt_per_K": {"300 K": [-409, -219, -76, -20], "600 K": [-506, -312, -141, -40], "900 K": [-385, -365, -190, -59]}, "seebeck_coefficient_with_scattering_by_density_of_states_microvolt_per_K": {"300 K": [-351, -166, -35, -14], "600 K": [-441, -247, -78, -13], "900 K": [-419, -297, -118, -16]}, "seebeck_coefficient_by_axis_microvolt_per_K": {"a": {"300 K": [-407, -217, -73, -4], "600 K": [-500, -307, -134, -17], "900 K": [-333, -351, -177, -40]}, "b": {"300 K": [-412, -222, -81, -26], "600 K": [-515, -321, -152, -47], "900 K": [-415, -379, -205, -65]}, "c": {"300 K": [-403, -212, -66, 3], "600 K": [-488, -293, -114, -9], "900 K": [-343, -331, -151, -40]}}, "conductivity_over_relaxation_time_1e18_per_ohm_m_s": {"300 K": [0.094, 0.92, 8.0, 44], "600 K": [0.083, 0.82, 7.3, 43], "900 K": [0.18, 0.74, 6.5, 40]}, "conductivity_over_relaxation_time_by_axis_1e18_per_ohm_m_s": {"a": {"300 K": [0.057, 0.56, 4.7, 20], "600 K": [0.049, 0.48, 4.2, 19], "900 K": [0.11, 0.42, 3.6, 18]}, "b": {"300 K": [0.16, 1.6, 14, 100], "600 K": [0.15, 1.4, 13, 100], "900 K": [0.33, 1.4, 13, 93]}, "c": {"300 K": [0.066, 0.64, 5.1, 9.4], "600 K": [0.054, 0.53, 4.3, 9.8], "900 K": [0.11, 0.42, 3.4, 10]}}, "undoped_seebeck_coefficient_microvolt_per_K": {"600 K": -480, "900 K": -334}, "undoped_seebeck_coefficient_with_scattering_by_density_of_states_microvolt_per_K": {"600 K": -663, "900 K": -440}, "undoped_seebeck_coefficient_by_axis_microvolt_per_K": {"a": {"600 K": -413, "900 K": -261}, "b": {"600 K": -504, "900 K": -374}, "c": {"600 K": -479, "900 K": -288}}, "undoped_conductivity_over_relaxation_time_1e18_per_ohm_m_s": {"600 K": 0.0066, "900 K": 0.15}, "undoped_conductivity_over_relaxation_time_by_axis_1e18_per_ohm_m_s": {"a": {"600 K": 0.0041, "900 K": 0.089}, "b": {"600 K": 0.011, "900 K": 0.26}, "c": {"600 K": 0.0042, "900 K": 0.085}}, "undoped_carriers_of_each_sign_per_cm3": {"600 K": 6.8e+16, "900 K": 1.7e+18}, "fermi_level_above_the_conduction_band_bottom_eV": {"300 K": [-0.06, 0.01, 0.13, 0.43], "600 K": [-0.18, -0.05, 0.11, 0.43], "900 K": [-0.26, -0.14, 0.07, 0.41]}, "conductivity_mass_in_electron_masses": {"300 K": [0.3, 0.31, 0.35, 0.64], "600 K": [0.34, 0.34, 0.38, 0.66], "900 K": [0.39, 0.4, 0.43, 0.7]}, "seebeck_mass_in_electron_masses": {"300 K": [0.52, 0.52, 0.57, 0.68], "600 K": [0.56, 0.56, 0.6, 0.67], "900 K": [0.6, 0.61, 0.63, 0.67]}, "highest_power_factor_over_relaxation_time_1e10_W_per_m_K2_s": {"300 K": 5.2, "600 K": 15, "900 K": 25}, "doping_at_that_power_factor_per_cm3": {"300 K": 3e+19, "600 K": 1e+20, "900 K": 2e+20}, "seebeck_coefficient_at_that_power_factor_microvolt_per_K": {"300 K": -132, "600 K": -130, "900 K": -144}, "gap_of_these_bands_eV": 0.82}, "structure": {"cell": {"a": 7.687, "b": 7.766, "c": 11.108}, "sites": [["Ag", "4e", 0, 0.25, 0.6361], ["In", "4c", 0.25, 0.25, 0.25], ["Te", "4a", 0, 0, 0], ["S", "8h", 0, 0.0213, 0.2416], ["S", "8i", 0.2429, 0.25, 0.0088]], "relaxed_in": "r²SCAN", "starting_structure": "a calculated one from the Alexandria database"}, "ground_state": {"method": "r²SCAN", "program": "dft", "energy_above_hull_meV_per_atom": 35, "magnetic_order": "none"}, "notes_on_the_results": {"notes": ["The undoped crystal's own electrons and holes change the coefficient by 10 μV/K or more up to 10¹⁸ per cm³ at 900 K, and the second set's often at heavier doping and lower temperature too. Those values hang on the gap, and on giving electrons and holes the same relaxation time. r²SCAN usually makes a gap too narrow. HSE06 gives these bands a gap of 1.16 eV.", "The bands have a gap of 0.82 eV, against a gap of 0.86 eV without spin–orbit coupling.", "Within 0.3 eV of their bottom, the conduction bands have minima at the zone-boundary point k = (0.5, 0, 0.5) (2 valleys). Here k is in the reciprocal axes of the conventional cell. Valleys with a barrier of under 15 meV between them count as one.", "The undoped values hang on the gap, and the coefficient above all on the assumption that electrons and holes have the same relaxation time. At 600 K they hold only for a perfect crystal, since a real one's defects can outnumber so few carriers. At 300 K the gap is too wide for the sums to give them."]}, "run_times": {"this_property": ["r²SCAN+SOC single point with band energies, 3 runs (14 atoms, 72 k-points): from 31 s (bands at 27 k-points) to 89 s (bands at 176 k-points) on 16 vCPUs (Intel Xeon), summing to 3.3 min.", "BoltzTraP2, band interpolation and Boltzmann transport (14 atoms, 13 bands, 380 irreducible k-points): 6 s on 4 vCPUs (AMD EPYC).", "BoltzTraP2, band interpolation and search for valleys (14 atoms, 13 bands, 380 irreducible k-points): 3 s on 4 vCPUs (AMD EPYC).", "Together these used 53 vCPU-minutes."]}}